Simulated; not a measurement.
{"formula": "Y5RuRh4", "space_group": "P4/mmm", "property": "electric field gradients and quadrupole couplings", "method": {"name": "r²SCAN", "program": "dft", "known_error": "In our tests on 74 crystals, 83 quadrupole couplings of various elements lay typically 10% from the measured ones, and within 25% four times in five, though small ones can be far off."}, "notes": ["The gradients are for atoms at rest. Vzz is the tensor's principal value of largest size. A coupling is the size of eQVzz/h, for the isotope's tabulated quadrupole moment Q (Stone, IAEA, INDC(NDS)-0833, 2021). A site's number counts its element's sites in the structure's order."], "caution": "Some of these results are doubtful; see the notes after them.", "structure": {"cell": {"a": 3.415, "c": 17.021}, "sites": [["Y", "1a", 0, 0, 0], ["Y", "2g", 0, 0, 0.201], ["Y", "2g", 0, 0, 0.4022], ["Ru", "1d", 0.5, 0.5, 0.5], ["Rh", "2h", 0.5, 0.5, 0.1], ["Rh", "2h", 0.5, 0.5, 0.2986]], "relaxed_in": "r²SCAN", "starting_structure": "a calculated one from the Alexandria database"}, "values": {"sites": {"Y1": {"Vzz_1e21_V_per_m2": 0.25, "asymmetry": 0.0}, "Y2": {"Vzz_1e21_V_per_m2": 0.42, "asymmetry": 0.0}, "Y3": {"Vzz_1e21_V_per_m2": 0.3, "asymmetry": 0.0}, "Ru": {"Vzz_1e21_V_per_m2": 2.8, "asymmetry": 0.0, "Vzz_axis": "along c", "isotope": "101Ru", "quadrupole_coupling_size_MHz": 31.1, "highest_NQR_line_MHz": 9.33}, "Rh1": {"Vzz_1e21_V_per_m2": -0.77, "asymmetry": 0.0}, "Rh2": {"Vzz_1e21_V_per_m2": -1.23, "asymmetry": 0.0}}}, "ground_state": {"method": "r²SCAN", "program": "dft", "energy_above_hull_meV_per_atom": 4, "magnetic_order": "none"}, "notes_on_the_results": {"notes": ["At Ru, a coarser mesh of k-points changes the gradient by 6%.", "By Löwdin's projections, Ru's d orbitals hold 7.56 electrons, and dxy + dx²−y² − (dxz + dyz)/2 − dz² is −0.03, with z along the axis of Vzz. These counts move charge from anions to cations, so they compare only between sites with like neighbours, and to about 0.03 electron. A positive imbalance makes Vzz more positive, but uneven p orbitals, which aren't counted, often outweigh it.", "At Y1, Y2, Y3, Rh1 and Rh2, a coarser mesh of k-points may change the gradient by up to a quarter, or by 0.04 × 10²¹ V/m² where it is small."]}, "run_times": {"this_property": ["r²SCAN single point with electric field gradients, 2 runs (10 atoms): 11 s (1,014 k-points) and 13 s (2,028 k-points) on 16 vCPUs (AMD EPYC).", "r²SCAN single point (10 atoms, 400 k-points): 32 s on 4 vCPUs (AMD EPYC).", "Together these used 8.5 vCPU-minutes."]}}